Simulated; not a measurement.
{"formula": "Ca2RhAu", "space_group": "P4/mmm", "property": "plasma frequency and Fermi velocity", "method": {"name": "r²SCAN", "program": "The DFT code and BoltzTraP2 26.3.1", "known_error": "In our tests on 28 metals, its plasma frequencies missed the measured ones by 13% in the median and were mostly too high, most of all in the magnets Fe and FeSn, at 1.7 and 2.6 times the measured."}, "notes": ["BoltzTraP2 interpolated the bands from 1445 irreducible k-points. The sums over the Fermi surface are at 300 K, without spin–orbit coupling. The plasma frequency is Drude's, unscreened. All electrons are taken to have one mean free path λ, which isn't calculated. Correlations that make electrons heavier are left out."], "values": {"plasma_frequency_eV": 4.2, "rms_fermi_velocity_1e5_m_per_s": 7.55, "resistivity_times_mean_free_path_1e-16_ohm_m2": 22.5, "lowest_plasma_frequency_eV": 3.98, "highest_plasma_frequency_eV": 4.61, "resistivity_times_mean_free_path_along_best_axis_1e-16_ohm_m2": 21.4, "resistivity_times_mean_free_path_along_worst_axis_1e-16_ohm_m2": 23.1}, "structure": {"cell": {"a": 3.445, "c": 7.257}, "sites": [["Ca", "2g", 0, 0, 0.2315], ["Rh", "1c", 0.5, 0.5, 0], ["Au", "1d", 0.5, 0.5, 0.5]], "relaxed_in": "r²SCAN", "starting_structure": "a calculated one from the Alexandria database"}, "ground_state": {"method": "r²SCAN", "program": "dft", "energy_above_hull_meV_per_atom": 49, "magnetic_order": "none"}, "notes_on_the_results": {"notes": ["The plasma frequency is 3.98 eV in the ab plane and 4.61 along c, with a root mean square of 4.20. On their own k-mesh, these sums have 0.26 states per eV and atom at the Fermi level.", "The resistivity times λ is 23.1 × 10⁻¹⁶ Ω m² in the ab plane and 21.4 along c, with a harmonic mean of 22.5.", "The remaining notes are on the crystal's structure and ground state.", "Spin–orbit coupling takes the ground state's density of states at the Fermi level from 0.26 to 0.32 per eV per atom."]}, "run_times": {"this_property": ["r²SCAN single point with band energies, 6 runs (4 atoms, 512 k-points): from 11 s (bands at 93 k-points) to 16 s (bands at 320 k-points) on 4 vCPUs (AMD EPYC), summing to 78 s.", "r²SCAN single point with band energies (4 atoms, 512 k-points, bands at 1,445 k-points): 11 s on 16 vCPUs (AMD EPYC).", "BoltzTraP2, band interpolation and Boltzmann transport, 4 runs (4 atoms, 5 bands): from 8 s (228 irreducible k-points) to 21 s (1,445 irreducible k-points) on 4 vCPUs (Intel Xeon), summing to 49 s.", "Together these used 11 vCPU-minutes."]}}